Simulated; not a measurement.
{"formula": "Cs2KGdI6", "space_group": "Fm-3m", "property": "band gap", "method": {"name": "HSE06, without phonons or spin–orbit coupling, but for the values that name the coupling", "program": "dft", "known_error": "In our tests on ten ionic halides to which it gave 4 to 6 eV, HSE06 was 1.1 to 2.6 eV narrower than the measured band gap."}, "notes": ["That is with the moments along c, and is only an estimate, since a magnet's band edges may be other states in the two methods.", "The remaining notes are on the crystal's structure and ground state.", "r²SCAN+rVV10 can choose the wrong magnetic order, or give one to a crystal that really has none."], "caution": "The crystal's structure or ground state is in some doubt; see the notes after the results.", "structure": {"cell": {"a": 12.562}, "sites": [["Cs", "8c", 0.25, 0.25, 0.25], ["K", "4a", 0, 0, 0], ["Gd", "4b", 0.5, 0.5, 0.5], ["I", "24e", 0.2599, 0, 0]], "relaxed_in": "r²SCAN+rVV10", "starting_structure": "a guess, made by putting other elements into another crystal's structure, and relaxing or resizing it with learned potentials"}, "values": {"band_gap_eV": 4.11, "gap_type": "direct", "valence_top_at": "Γ", "conduction_bottom_at": "Γ", "least_direct_gap_eV": 4.11, "band_gap_with_spin_orbit_eV": 3.77}, "ground_state": {"method": "r²SCAN+rVV10", "program": "dft", "energy_above_hull_meV_per_atom": 49, "band_gap_eV": 2.8, "band_gap_with_spin_orbit_eV": 2.46, "magnetic_order": "ferromagnetic", "kind_of_order_is_decided_in_this_method": false}, "notes_on_the_results": {"notes": ["Both edges belong to the majority spin.", "The gap with spin–orbit coupling is HSE06's, less the 0.34 eV that the coupling takes from the gap in r²SCAN+rVV10 on this structure.", "The remaining notes are on the crystal's structure and ground state.", "The magnetic order is undecided, since the lowest states are too close to rank with confidence. The spins lie 8.9 Å or more apart and hardly couple, so they would be paramagnetic at all but the lowest temperatures."]}, "run_times": {"this_property": ["HSE06 single point with band energies (10 atoms, 16 k-points, bands at 2 k-points, spin-polarised): 36 s on 16 vCPUs (Intel Xeon)."]}}